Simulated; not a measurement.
{"formula": "La3Rh2Zn2Si4", "space_group": "Immm", "property": "magnetic moments under pressure", "method": {"name": "r²SCAN, from cells of slightly less and more volume with the shape and atoms relaxed, at 0 K", "program": "dft", "known_error": "In our tests of r²SCAN on three strongly magnetic metals, the net moment's fall with pressure was within 12% of the measured one in two of them, but three times too small in YFe₂, and in 29 crystals whose d ln m/d ln V was 1 or more, another meta-GGA found no magnetic order in half, and typically differed by a factor of two in the rest."}, "caution": "The crystal's structure or ground state is in some doubt; see the notes after the results.", "values": {"log_moment_slope_with_log_volume": null, "hydrostatic_bulk_modulus_GPa": 104}, "structure": {"cell": {"a": 4.154, "b": 4.255, "c": 24.821}, "sites": [["La", "2a", 0, 0, 0], ["La", "4j", 0.5, 0, 0.1484], ["Rh", "4i", 0, 0, 0.2497], ["Zn", "4j", 0.5, 0, 0.4023], ["Si", "4i", 0, 0, 0.4518], ["Si", "4j", 0.5, 0, 0.2999]], "relaxed_in": "r²SCAN", "starting_structure": "a calculated one from the Open Quantum Materials Database"}, "ground_state": {"method": "r²SCAN", "program": "dft", "energy_above_hull_meV_per_atom": 22, "magnetic_order": "ferromagnetic", "kind_of_order_is_decided_in_this_method": false}, "notes_on_the_results": {"notes": ["With 2% less and more volume (steps of 0.02 in ln V), and the shape and atoms relaxed, in the same magnetic order, the pressure changes by +2.17 and −1.99 GPa, which is a bulk modulus of 104 GPa. Each 1% of volume changes a by 0.29%, b by 0.35% and c by 0.36%.", "The moments are too weak for a slope, at 0.045 μB per atom. From the squeezed cell to the stretched one, the integral of the spin density's size is 0.041, 0.045 and 0.047 μB per atom.", "The remaining notes are on the crystal's structure and ground state.", "DFT often gives a metal weak moments that the real one lacks, so this one's may not be real."]}, "run_times": {"this_property": ["r²SCAN relaxation in a fixed cell, 6 runs (11 atoms, 400 k-points, spin-polarised): from 26 s (1 step) to 1.7 min (4 steps) on 16 vCPUs, summing to 5.0 min."]}}